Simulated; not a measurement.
{"layers_of": "iPr-dad", "formula": "C8H16N2", "series": "Only the coverage changes.", "abbreviations": {"iPr-dad": "1,4-diisopropyl-1,4-diazabutadiene, C8H16N2"}, "face": "NiAl(100)", "about": "Part of a network of reactions for the thermal atomic layer deposition of NiAl on itself. The slab was cut from the crystal at rev-vdW-DF2's lattice (a = 2.881 Å), and is 8.6 Å thick, with its lowest 57% of atoms held and Al outermost. In rev-vdW-DF2 its surface energy is 26% above that of the lowest face that was tried, (110), at chemical potentials midway between those of the film's equilibria with its two neighbouring solids. In rev-vdW-DF2's tests of this slab with Cl, CO and an adatom, a finer k-mesh than the energies' moved an energy of adsorption by up to 0.02 eV (1.4%), a wider cell (where the site was the same) by 0.007 eV (0.4%), and more held layers by 0.03 eV (1.9%), where the percentages are of those energies' mean size.", "method": "Plane-wave PAW DFT in our DFT code. rev-vdW-DF2 made the structures and vibrations, from starts that learned potentials proposed, and r²SCAN+rVV10, optB88-vdW and RPBE are single points on those structures. optB88-vdW is close kin to rev-vdW-DF2, so their agreement shows little. RPBE has no dispersion, so it binds large fragments too weakly, to the slab and to each other. A star marks what is adsorbed. Energies are electronic, with no zero-point energy unless they say so. PET-MAD ran with D3 dispersion. The slab is Al72Ni54, with its lowest 72 atoms held, in a cell of 1.49 nm² by 30 Å, with a dipole correction. Its k-mesh is 2×2 shifted for structures and 3×3 shifted for energies, which are extrapolated from a Gaussian smearing of 0.2 eV. Each energy had a search for lower electronic states. rev-vdW-DF2's also tested for a magnet, and the other methods have spin only where it found one. Each layer is the lowest that was found with every copy whole and touching the slab, and with no atom of the slab over about 1.8 Å from its site. It has to repeat with the cell, so an order that doesn't fit is missed. Copies may not come within bonding distance, of about 1.25 single bonds, except by metal, Si or B atoms, or as bare P. Nothing here tests a layer against breaking up, or against a compound of the film. The cell holds only a few copies, and some counts can't pack evenly in it. So where the binding jumps, and by how much, depends on the cell as well as on the ligand. ", "known_errors": ["Against 9 binding energies of H, O and small molecules on Ru, Rh and Ir, derived from measurements, the mean absolute error was 0.33 eV (29% of the mean size) in rev-vdW-DF2, 0.49 (43%) in r²SCAN+rVV10, 0.33 (29%) in optB88-vdW and 0.29 (25%) in RPBE. In rev-vdW-DF2, all of them were too strong. RPBE's error is mostly that of NH₃ and two alkanes, which it binds too weakly or not at all. In rev-vdW-DF2, 7 differences between them of over 0.2 eV (0.61 on average) were 25% off, and 100% had the right sign. So rev-vdW-DF2 missed our pass mark (0.2 eV and 25%, with differences under 50% off and 85% right in sign). Trends between faces are barely tested. No measured case had a halogen, a precursor or a large ligand, or was on Mo or a compound.", "Against the 7 densest layers seen in vacuum on Ru and Rh, the mean absolute error was 0.10 of a layer (17% of the mean size) in rev-vdW-DF2, 0.14 (23%) in r²SCAN+rVV10, 0.10 (17%) in optB88-vdW and 0.08 (14%) in RPBE. Ours end where one more molecule binds by under 30 kT, partly at assumed temperatures, and Cl's and Br's were 56% and 31% too dense in rev-vdW-DF2, though slow sticking may limit the measured ones. Against 2 measured falls of binding with coverage on Ru, the mean absolute error was 0.18 eV (41% of the mean size) in rev-vdW-DF2, 0.15 (34%) in r²SCAN+rVV10, 0.18 (40%) in optB88-vdW and 0.07 (16%) in RPBE. So rev-vdW-DF2 met our pass mark (20% in the layers, and 0.2 eV and 50% in the falls). No measured case was of a large ligand, or on Mo or a compound.", "For 42 random fragments and faces, a search twice as long from another seed differed by 0.010 eV a copy on average over 216 counts (4% of their mean change with coverage), and 0.24 at worst, where no atom of the slab had moved by over 0.8 Å. Where one had, it was 0.037 eV a copy on average over 69 counts (11% of their mean change with coverage), and 0.23 at worst.", "In 54 random cases with no spin in the narrower cells, VASP's r²SCAN+rVV10 gave the changes in a copy's mean energy with coverage within 0.011 eV of this program's on average (2.4% of their mean size), and 0.05 eV at worst."], "search": "At each count the learned potential PET-MAD began 48 to 96 relaxations, of ordered and random arrangements and of changes to the lowest. Another learned potential also ranked the lowest, with short anneals. DFT relaxed up to 5 of each count, and a lower one may exist.", "reaction": "iPr-dad(g) → iPr-dad*", "how_to_read": "A further copy's energy is the mean for those added since the row before. Structures have z from the clean slab's highest atom, and leave out H. Distances between copies leave out H.", "clean_face_in_rev-vdW-DF2": {"sides_Å": [[12.22, 0.0], [0.0, 12.22]], "repeats_of_its_smallest_cell": 18, "work_function_eV": 4.24, "highest_atoms_Å": "Ni 10.19 10.19 -1.38; Ni 6.11 10.18 -1.37; Ni 8.15 8.15 -1.38; Ni 10.18 6.11 -1.38; Ni 2.04 10.18 -1.39; Ni 4.08 8.15 -1.38; Ni 6.11 6.11 -1.38; Ni 8.14 4.07 -1.38; Ni 10.18 2.04 -1.38; Ni 0.00 8.15 -1.38; Ni 2.04 6.11 -1.38; Ni 4.07 4.08 -1.38; Ni 6.11 2.04 -1.38; Ni 8.15 0.00 -1.38; Ni 0.00 4.07 -1.38; Ni 2.03 2.04 -1.38; Ni 4.07 0.00 -1.38; Ni 0.00 0.00 -1.38; Al 10.18 8.15 0.00; Al 6.11 8.15 0.00; Al 8.15 6.11 0.00; Al 10.18 4.08 0.00; Al 2.04 8.15 0.00; Al 4.08 6.11 0.00; Al 6.11 4.07 0.00; Al 8.15 2.04 0.00; Al 10.19 0.00 0.00; Al 0.00 6.11 0.00; Al 2.04 4.07 0.00; Al 4.07 2.04 0.00; Al 6.11 0.00 0.00; Al 8.15 10.18 0.00; Al 0.00 2.03 0.00; Al 2.04 0.00 0.00; Al 4.07 10.18 0.00; Al 0.00 10.18 0.00"}, "layers": [{"copies": 1, "per_nm²": 0.7, "each_further_copy_eV": {"rev-vdW-DF2": -4.05, "r²SCAN+rVV10": -4.37, "optB88-vdW": -4.19, "RPBE": -2.08, "range": "2.29 eV, 62% of their mean size (0.32 eV without RPBE)", "signs": "agree"}, "in_rev-vdW-DF2": {"copies_by_their_bonds": {"C to 1 Al; N to 1 Al; N to 2 Al": 1}, "bonds_to_the_slab_Å": {"C–Al": "2.19", "N–Al": "1.97 to 2.11"}, "mean_bader_charge_e": -1.84, "work_function_eV": 3.42, "largest_move_of_a_slab_atom_Å": 0.24, "structure_Å": "C 1.82 -0.50 3.59; C 1.23 -1.54 2.65; C 0.40 -2.58 3.41; N 0.52 -0.92 1.48; C -0.80 -0.30 1.86; C -0.78 0.99 2.51; N -0.21 2.06 2.01; C -0.10 3.28 2.85; C 1.15 3.21 3.72; C -1.36 3.59 3.67"}}, {"copies": 2, "per_nm²": 1.3, "each_further_copy_eV": {"rev-vdW-DF2": -3.99, "r²SCAN+rVV10": -4.31, "optB88-vdW": -4.17, "RPBE": -1.79, "range": "2.52 eV, 71% of their mean size (0.32 eV without RPBE)", "signs": "agree"}, "mean_of_all_copies_eV": {"rev-vdW-DF2": -4.02, "r²SCAN+rVV10": -4.34, "optB88-vdW": -4.18, "RPBE": -1.93}, "in_rev-vdW-DF2": {"copies_by_their_bonds": {"C to 1 Al; N to 1 Al; N to 2 Al": 2}, "bonds_to_the_slab_Å": {"C–Al": "2.20", "N–Al": "1.97 to 2.13"}, "to_the_nearest_other_copy_Å": "4.03", "mean_bader_charge_e": -1.88, "work_function_eV": 2.89, "largest_move_of_a_slab_atom_Å": 0.23, "structure_Å": "C 5.64 8.40 3.59; C 4.58 8.97 2.66; C 3.55 9.79 3.42; N 5.19 9.68 1.47; C 5.80 10.99 1.85; C 7.10 11.01 2.48; N 8.16 10.41 1.99; C 9.38 10.33 2.83; C 9.33 9.09 3.72; C 9.68 11.60 3.63; C -0.49 5.86 3.59; C -1.54 5.28 2.65; C -2.57 4.45 3.42; N -0.93 4.58 1.47; C -0.31 3.27 1.85; C 0.98 3.26 2.49; N 2.05 3.86 1.99; C 3.27 3.95 2.83; C 3.20 5.19 3.73; C 3.58 2.68 3.63"}}, {"copies": 3, "per_nm²": 2.0, "each_further_copy_eV": {"rev-vdW-DF2": -2.75, "r²SCAN+rVV10": -3.11, "optB88-vdW": -3.04, "RPBE": 0.39, "range": "3.50 eV, 151% of their mean size (0.36 eV without RPBE)", "signs": "differ, but only by RPBE's"}, "mean_of_all_copies_eV": {"rev-vdW-DF2": -3.59, "r²SCAN+rVV10": -3.93, "optB88-vdW": -3.8, "RPBE": -1.16}, "in_rev-vdW-DF2": {"copies_by_their_bonds": {"C to 1 Al; N to 1 Al; N to 2 Al": 3}, "bonds_to_the_slab_Å": {"C–Al": "2.21", "N–Al": "1.99 to 2.12"}, "to_the_nearest_other_copy_Å": "3.46", "mean_bader_charge_e": -1.9, "work_function_eV": 2.48, "largest_move_of_a_slab_atom_Å": 0.21, "structure_Å": "C 14.55 7.85 3.15; C 13.55 6.80 2.69; C 12.69 6.39 3.89; N 12.78 7.26 1.48; C 11.45 7.82 1.81; C 11.34 9.09 2.46; N 11.94 10.19 2.05; C 11.86 11.35 2.98; C 12.79 11.17 4.18; C 10.44 11.62 3.49; C 6.40 -0.30 3.15; C 5.40 -1.35 2.69; C 4.54 -1.76 3.89; N 4.64 -0.89 1.48; C 3.30 -0.32 1.81; C 3.19 0.94 2.46; N 3.79 2.04 2.05; C 3.71 3.20 2.98; C 4.65 3.02 4.18; C 2.30 3.48 3.49; C 10.48 3.78 3.15; C 9.48 2.72 2.69; C 8.62 2.31 3.89; N 8.71 3.18 1.48; C 7.37 3.75 1.81; C 7.26 5.02 2.46; N 7.87 6.12 2.05; C 7.79 7.28 2.98; C 8.72 7.10 4.18; C 6.37 7.55 3.49"}}, {"copies": 4, "per_nm²": 2.7, "each_further_copy_eV": {"rev-vdW-DF2": 0.82, "r²SCAN+rVV10": 0.5, "optB88-vdW": 0.51, "RPBE": 4.08, "range": "3.58 eV, 242% of their mean size (0.32 eV without RPBE)", "signs": "agree"}, "mean_of_all_copies_eV": {"rev-vdW-DF2": -2.49, "r²SCAN+rVV10": -2.82, "optB88-vdW": -2.72, "RPBE": 0.15}, "in_rev-vdW-DF2": {"copies_by_their_bonds": {"C to 1 Al; N to 1 Al": 2, "C to 1 Al; N to 1 Al; N to 2 Al": 1, "C to 2 Al; N to 1 Al; N to 2 Al": 1}, "bonds_to_the_slab_Å": {"C–Al": "2.09 to 2.55", "N–Al": "1.89 to 2.10"}, "to_the_nearest_other_copy_Å": "3.00 to 3.01", "mean_bader_charge_e": -1.68, "work_function_eV": 3.1, "largest_move_of_a_slab_atom_Å": 0.28, "structure_Å": "C 3.13 4.71 3.99; C 2.49 5.16 2.67; C 1.01 4.86 2.73; N 3.14 4.58 1.43; C 3.67 3.22 1.71; C 4.93 3.08 2.34; N 6.02 3.76 2.02; C 7.13 3.66 3.01; C 6.72 4.26 4.36; C 7.62 2.25 3.24; C 9.10 10.84 4.01; C 8.54 11.35 2.68; C 7.03 11.22 2.69; N 9.18 10.75 1.44; C 9.66 9.38 1.72; C 10.91 9.10 2.28; N 12.04 9.78 2.04; C 13.12 9.54 3.04; C 12.84 10.27 4.36; C 13.34 8.07 3.37; C 10.30 4.68 5.36; C 10.27 6.00 4.57; C 10.03 7.17 5.53; N 9.35 5.85 3.44; C 8.56 6.81 3.12; C 7.54 6.77 2.05; N 6.72 7.99 1.92; C 5.75 8.25 3.01; C 4.60 7.28 2.96; C 6.29 8.31 4.44; C 4.18 -0.94 5.10; C 4.17 0.56 4.79; C 4.03 1.36 6.09; N 3.16 1.05 3.85; C 2.62 0.26 2.99; C 1.53 0.51 2.03; N 0.74 1.74 1.98; C -0.20 1.97 3.11; C -1.34 0.99 3.06; C 0.41 2.00 4.51"}}], "denser_layers": "The search stopped once further copies bound over 3.5 eV more weakly than a lone one on PET-MAD. Beyond 3 in the cell further copies are unbound against iPr-dad(g) in every method, so those rows are forced packings. A real layer may saturate well before that.", "whether_the_methods_agree_on_further_copies": {"margin_eV": 0.05, "on_each_member's_sign": {"agree": 3, "disagree": 1}, "on_each_pair's_order": {"agree": 5, "disagree": 0, "too_close_to_tell": 1}}, "run_times": ["a search for a fragment's layers with the learned potential PET-MAD (256 atoms): 5,090 s on 16 vCPUs (Intel Xeon).", "anneals by molecular dynamics, and relaxations with a learned potential, and not DFT, 4 runs (152 to 230 atoms): 92 to 153 s each on one shared H100.", "relaxations with a learned potential, and not DFT, 4 runs (152 to 230 atoms): 2 to 3 s each on one shared H100.", "rev-vdW-DF2 relaxation of a slab in our DFT code, 19 runs (126 to 230 atoms): 69 to 1,466 s each on 16 vCPUs (AMD EPYC, Intel Xeon).", "rev-vdW-DF2 single point on a slab in our DFT code, with a search for lower electronic states, 4 runs (126 to 178 atoms): 56 to 2,311 s each on 16 vCPUs (AMD EPYC, Intel Xeon).", "r²SCAN+rVV10 single point on a slab in our DFT code, with a search for lower electronic states, 3 runs (126 to 178 atoms): 271 to 1,097 s each on 16 vCPUs (AMD EPYC, Intel Xeon).", "optB88-vdW single point on a slab in our DFT code, with a search for lower electronic states, 3 runs (126 to 178 atoms): 139 to 435 s each on 16 vCPUs (Intel Xeon).", "RPBE single point on a slab in our DFT code, with a search for lower electronic states, 3 runs (126 to 178 atoms): 76 to 257 s each on 16 vCPUs (AMD EPYC, Intel Xeon).", "rev-vdW-DF2 single point on a slab in our DFT code, with a search for lower electronic states, 2 runs (204 to 230 atoms): 851 to 1,127 s each on 32 vCPUs (Intel Xeon).", "r²SCAN+rVV10 single point on a slab in our DFT code, with a search for lower electronic states, 2 runs (204 to 230 atoms): 347 to 505 s each on 32 vCPUs (AMD EPYC, Intel Xeon).", "optB88-vdW single point on a slab in our DFT code, with a search for lower electronic states, 2 runs (204 to 230 atoms): 59 to 75 s each on 32 vCPUs (AMD EPYC).", "RPBE single point on a slab in our DFT code, with a search for lower electronic states, 2 runs (204 to 230 atoms): 102 to 122 s each on 32 vCPUs (Intel Xeon)."]}